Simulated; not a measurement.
{"material": "amorphous SiO₂/largely crystalline HfO₂ with an oxide layer of Zr, at 10.9×10¹⁴ cations/cm²", "family": "thinner and thicker dipole layers between amorphous silica and largely crystalline hafnia", "design": {"dopant": "Zr", "codopant": null, "share": 50, "cations": 12}, "added_cations_1e14_per_cm2": {"Zr": 10.88}, "method": "Learned potentials made this structure. NEP89 quenched the two films, and PET-MAD relaxed them, and then, with every mass set to 25 u, melted the middle of the stack at 5000 K, held it at 3200 K for 4.5 ps, cooled it to 1400 K in 9 ps and then to 100 K, and relaxed it. r²SCAN at 500 eV (PAW, Γ point, dipole correction) then relaxed it for up to 12 steps, towards 0.12 eV/Å. Atoms tagged 0 stayed where the potentials put them, and those tagged 2 moved as one body. The undoped stacks' and crystalline oxides' values were calculated beforehand in the DFT code, with the same PAW files. A threshold shift is the vacuum step of a blank, which is the same stack with a layer of HfO₂, less this stack's. The blank's layer has as many cations as this one. What HSE06 adds to the blank is taken from a blank with eight. No cell was tested for whether bonds still join the silica to the hafnia.", "check_against_measurements": "At this dose the method failed its check. With La, Al and Y, mean shifts from the blank were 0.37 V off, where predicting no shift gives 0.29, though the three came out in the measured order. From the stack with no layer, which wasn't the check's zero, they were 0.20 V off. The measured values were interpolated or scaled from other doses, and the other elements and quantities are unchecked at this one. No measured shift was compared for Zr.", "limits": "There is no silicon channel, gate metal or fixed charge, and the layer was put at the interface by hand. The potentials have no explicit long-range electrostatics. PET-MAD's energies favour large dipoles more than r²SCAN's do, so it probably exaggerates differences between layers. The slab's free faces can set its gap. The melt's height is fixed by an assumed volume for each oxide, which the added thickness mostly repeats.", "note": "This is one small glass. Its step scatters from glass to glass by 0.6 to 1.2 V, depending on the layer, so only the mean of many is a prediction. A state's shares are as the DFT code divides it among the atoms, and another division would give other shares.", "zero_of_the_shifts": "The blank only adds HfO₂ to HfO₂, which should shift nothing, yet its vacuum step lies 0.41 ± 0.05 V from that of the stack with no layer, for an unknown cause. So the zero of these shifts is unsure by about that much, and those from the blank were mostly more negative than the measured ones. This layer's mean shift is negative from the blank and positive from the stack with no layer, so the calculation doesn't show which way it moves a threshold.", "threshold_shift_of_all_cells_V": {"mean": -0.118, "standard_error": 0.066, "cells": 128, "mean_from_the_stack_with_no_layer": 0.292}, "r2SCAN": {"vacuum_step_hafnia_less_silica_eV": -1.584, "slab_gap_eV": 3.888, "highest_filled_state_shares": {"O": 0.95, "Si": 0.03, "Hf": 0.0, "Zr": 0.02}, "lowest_empty_state_shares": {"O": 0.33, "Si": 0.02, "Hf": 0.06, "Zr": 0.6}, "threshold_shift_V": -0.164, "largest_force_left_eV_per_angstrom": 0.105, "dopants": {"Zr": {"effective_coordination_number": 5.49, "oxygen_bond_angstrom": 2.099, "share_of_its_oxygens_on_Si": 0.44, "share_of_its_oxygens_on_Hf": 0.42}}, "Si_O_Si_bridges": 39, "oxygens_on_one_Si": 18, "O_O_bonds": 0}, "structure_from_the_learned_potentials": {"cell_angstrom": [10.5, 10.5, 31.0], "elements": "O Si O O O Si Si Si Si O O Si O O O O Si O O O O O O Si O Si O O O O O Si O O O O Si O O Si O O Si O Si Si O O O Si Si Si Si O Si Si O Si O O O Si Si O O O O O O O O O O Hf O O O Hf Hf Hf O O O Hf O O O O Hf Hf Hf Hf O Hf Hf O O O O O Hf Hf O O O Hf Hf Hf O O O O O O O Hf O O O O O O O Hf O O Hf Hf Hf O O Hf O O O O Hf O O O O O O Hf O Zr O O Zr O Zr O Zr Zr O O O O O O O O Zr Zr O O Zr O O Zr O O Zr O Zr O O O Zr O", "tags": "100111011111110000011000110101110111101010111000010100011101000001110001222211122121211111112122112221212221222211121112211212122111221122112212111111111111111111111111111111111111", "positions_angstrom": [[5.855, 2.15, 12.441], [4.524, 10.298, 6.141], [1.972, 4.996, 6.687], [3.327, 10.345, 10.231], [3.636, 6.481, 13.204], [5.087, 2.085, 16.543], [3.104, 3.962, 7.257], [10.004, 6.156, 12.307], [6.007, 1.359, 13.88], [1.177, 8.664, 10.333], [4.51, 6.442, 10.062], [1.988, 9.887, 11.057], [6.928, 1.563, 19.659], [7.16, 4.151, 11.089], [4.598, 0.019, 7.779], [3.506, 0.895, 5.478], [0.924, 6.164, 7.152], [7.426, 4.479, 6.534], [9.435, 8.549, 8.851], [0.946, 6.705, 12.928], [5.347, 10.374, 13.809], [1.912, 10.171, 7.082], [0.801, 6.593, 8.721], [9.848, 1.529, 6.485], [8.779, 6.542, 13.275], [5.739, 7.44, 10.349], [3.828, 8.836, 5.917], [9.414, 2.041, 12.027], [4.62, 3.964, 6.59], [2.353, 4.388, 13.404], [8.48, 3.84, 13.996], [0.062, 7.682, 9.683], [3.237, 8.404, 8.435], [5.201, 5.872, 18.151], [2.339, 5.473, 11.018], [3.856, 5.961, 15.908], [5.843, 3.67, 11.912], [7.57, 10.186, 7.734], [10.193, 4.542, 12.208], [2.565, 8.672, 6.961], [1.0, 0.683, 10.99], [9.697, 3.078, 6.892], [9.733, 3.238, 13.091], [6.609, 1.553, 16.858], [2.285, 5.818, 12.596], [2.15, 1.126, 6.361], [9.974, 0.565, 7.798], [9.91, 5.659, 6.768], [6.497, 2.114, 7.121], [3.68, 5.083, 10.186], [7.138, 0.727, 6.551], [9.929, 0.589, 11.492], [8.919, 4.444, 7.24], [8.658, 4.427, 8.858], [4.135, 9.626, 9.064], [7.284, 4.896, 9.639], [5.496, 8.838, 9.553], [2.906, 7.298, 16.281], [6.092, 4.233, 8.736], [5.754, 4.642, 13.26], [2.488, 2.455, 7.256], [8.942, 10.105, 8.616], [6.124, 3.7, 7.193], [1.508, 7.546, 6.478], [8.492, 1.073, 5.706], [7.032, 6.506, 9.874], [8.976, 0.184, 10.187], [9.82, 6.84, 10.855], [3.309, 4.565, 8.722], [6.03, 0.002, 5.605], [0.724, 1.404, 5.628], [4.495, 3.962, 11.063], [3.46, 2.806, 23.704], [5.21, 3.922, 23.986], [10.464, 5.332, 23.504], [5.204, 5.293, 25.455], [3.065, 6.494, 19.47], [6.942, 0.262, 21.49], [6.868, 5.685, 21.383], [6.963, 1.339, 25.095], [6.961, 0.082, 23.513], [8.71, 9.418, 21.885], [1.709, 0.043, 25.467], [5.23, 2.836, 20.167], [6.958, 8.056, 23.696], [5.248, 9.492, 21.929], [1.797, 9.39, 21.838], [3.515, 3.902, 19.832], [1.63, 8.17, 20.113], [3.58, 0.091, 21.416], [10.432, 5.545, 21.353], [1.86, 2.386, 19.559], [3.449, 5.333, 23.504], [8.673, 2.967, 20.066], [8.714, 3.921, 23.988], [8.707, 5.296, 25.456], [1.846, 1.355, 21.348], [5.156, 4.182, 21.822], [8.716, 0.043, 25.465], [5.211, 0.044, 25.468], [5.208, 9.174, 23.996], [3.293, 5.426, 21.318], [3.457, 0.082, 23.512], [7.102, 6.88, 19.516], [10.463, 2.806, 23.706], [3.454, 6.584, 25.089], [1.711, 3.923, 23.992], [10.458, 0.438, 21.434], [10.462, 0.084, 23.508], [10.457, 8.058, 23.699], [5.214, 2.486, 25.515], [1.703, 7.736, 25.519], [1.657, 6.727, 21.582], [5.077, 6.668, 21.138], [5.212, 1.498, 21.624], [3.462, 1.337, 25.095], [2.742, 8.274, 15.002], [5.452, 9.542, 18.16], [6.019, 7.28, 14.544], [1.713, 2.486, 25.522], [5.208, 7.734, 25.517], [8.689, 6.739, 21.512], [8.65, 1.465, 21.564], [6.956, 6.586, 25.084], [9.944, 4.54, 19.633], [6.953, 5.332, 23.5], [0.028, 5.434, 17.82], [8.709, 9.174, 23.992], [10.463, 1.335, 25.096], [7.12, 9.46, 19.988], [10.388, 1.876, 19.831], [8.761, 8.243, 20.105], [6.965, 2.807, 23.701], [8.704, 7.736, 25.516], [4.88, 3.255, 17.686], [1.606, 4.202, 21.72], [1.706, 9.174, 23.992], [3.456, 8.057, 23.705], [8.167, 3.397, 18.002], [3.729, 1.243, 19.542], [1.707, 5.294, 25.466], [8.712, 2.487, 25.522], [10.456, 9.472, 20.082], [10.457, 6.588, 25.089], [2.86, 3.584, 15.997], [4.722, 8.389, 13.535], [8.775, 6.225, 17.444], [1.675, 1.255, 17.871], [7.258, 5.721, 14.238], [4.07, 0.867, 16.599], [3.338, 10.172, 17.982], [2.497, 9.409, 12.538], [5.005, 7.594, 19.218], [8.325, 2.775, 15.918], [7.475, 1.475, 14.497], [1.548, 9.132, 18.098], [8.756, 9.43, 17.995], [8.703, 4.168, 21.812], [0.258, 2.647, 14.203], [3.769, 8.095, 17.391], [6.824, 4.235, 19.934], [6.997, 4.672, 15.958], [3.938, 4.531, 14.493], [3.384, 4.83, 17.772], [10.089, 10.021, 12.734], [0.008, 6.959, 19.563], [0.981, 9.416, 14.104], [1.572, 3.982, 18.261], [9.63, 1.386, 16.644], [7.182, 5.196, 17.965], [5.096, 2.501, 14.911], [10.194, 3.992, 16.393], [7.106, 0.04, 18.191], [5.713, 7.897, 11.901], [1.054, 2.472, 16.055], [1.712, 6.385, 16.992], [1.262, 0.4, 15.395], [3.506, 9.125, 19.897], [0.032, 10.017, 17.046], [10.409, 8.698, 15.61]]}, "structure_after_r2SCAN": {"cell_angstrom": [10.5, 10.5, 31.0], "elements": "O Si O O O Si Si Si Si O O Si O O O O Si O O O O O O Si O Si O O O O O Si O O O O Si O O Si O O Si O Si Si O O O Si Si Si Si O Si Si O Si O O O Si Si O O O O O O O O O O Hf O O O Hf Hf Hf O O O Hf O O O O Hf Hf Hf Hf O Hf Hf O O O O O Hf Hf O O O Hf Hf Hf O O O O O O O Hf O O O O O O O Hf O O Hf Hf Hf O O Hf O O O O Hf O O O O O O Hf O Zr O O Zr O Zr O Zr Zr O O O O O O O O Zr Zr O O Zr O O Zr O O Zr O Zr O O O Zr O", "tags": "100111011111110000011000110101110111101010111000010100011101000001110001222211122121211111112122112221212221222211121112211212122111221122112212111111111111111111111111111111111111", "positions_angstrom": [[5.682, 2.103, 12.288], [4.524, 10.298, 6.141], [1.972, 4.996, 6.687], [3.294, 10.342, 10.216], [3.534, 6.467, 13.098], [4.762, 1.914, 16.365], [3.104, 3.962, 7.257], [9.881, 6.132, 12.265], [5.793, 1.281, 13.708], [1.154, 8.654, 10.312], [4.476, 6.466, 10.046], [1.937, 9.895, 11.024], [6.545, 1.363, 19.455], [7.096, 4.143, 11.079], [4.598, 0.019, 7.779], [3.506, 0.895, 5.478], [0.924, 6.164, 7.152], [7.426, 4.479, 6.534], [9.435, 8.549, 8.851], [0.821, 6.69, 12.899], [5.15, 10.297, 13.68], [1.912, 10.171, 7.082], [0.801, 6.593, 8.721], [9.848, 1.529, 6.485], [8.639, 6.482, 13.219], [5.728, 7.43, 10.336], [3.828, 8.836, 5.917], [9.308, 2.03, 11.946], [4.62, 3.964, 6.59], [2.219, 4.376, 13.271], [8.359, 3.772, 13.925], [0.044, 7.672, 9.672], [3.237, 8.404, 8.435], [4.839, 5.667, 18.008], [2.244, 5.537, 10.934], [3.581, 5.812, 15.766], [5.75, 3.653, 11.846], [7.57, 10.186, 7.734], [10.082, 4.526, 12.144], [2.565, 8.672, 6.961], [0.937, 0.681, 10.958], [9.697, 3.078, 6.892], [9.624, 3.216, 13.014], [6.27, 1.339, 16.635], [2.17, 5.831, 12.515], [2.15, 1.126, 6.361], [9.974, 0.565, 7.798], [9.91, 5.659, 6.768], [6.497, 2.114, 7.121], [3.616, 5.13, 10.167], [7.138, 0.727, 6.551], [9.859, 0.587, 11.439], [8.919, 4.444, 7.24], [8.658, 4.427, 8.858], [4.135, 9.626, 9.064], [7.277, 4.891, 9.632], [5.492, 8.848, 9.571], [2.589, 7.113, 16.132], [6.092, 4.233, 8.736], [5.644, 4.583, 13.214], [2.488, 2.455, 7.256], [8.942, 10.105, 8.616], [6.124, 3.7, 7.193], [1.508, 7.546, 6.478], [8.492, 1.073, 5.706], [7.017, 6.5, 9.861], [8.907, 0.187, 10.154], [9.76, 6.839, 10.824], [3.309, 4.565, 8.722], [6.03, 0.002, 5.605], [0.724, 1.404, 5.628], [4.396, 3.992, 11.04], [3.058, 2.598, 23.482], [4.808, 3.715, 23.764], [10.061, 5.125, 23.282], [4.801, 5.086, 25.232], [2.684, 6.312, 19.29], [6.548, 0.057, 21.267], [6.49, 5.489, 21.176], [6.561, 1.132, 24.873], [6.558, -0.125, 23.291], [8.324, 9.212, 21.665], [1.307, -0.164, 25.245], [4.853, 2.633, 19.957], [6.555, 7.849, 23.474], [4.858, 9.279, 21.702], [1.391, 9.184, 21.619], [3.144, 3.721, 19.629], [1.25, 7.975, 19.897], [3.195, -0.104, 21.205], [10.042, 5.349, 21.138], [1.476, 2.225, 19.423], [3.046, 5.126, 23.282], [8.289, 2.76, 19.874], [8.312, 3.714, 23.766], [8.305, 5.088, 25.233], [1.458, 1.144, 21.163], [4.768, 3.98, 21.609], [8.313, -0.164, 25.243], [4.808, -0.164, 25.246], [4.806, 8.966, 23.773], [2.91, 5.238, 21.106], [3.055, -0.126, 23.289], [6.746, 6.689, 19.301], [10.06, 2.599, 23.484], [3.052, 6.377, 24.867], [1.308, 3.716, 23.77], [10.063, 0.23, 21.218], [10.06, -0.124, 23.285], [10.054, 7.85, 23.477], [4.812, 2.279, 25.293], [1.3, 7.529, 25.297], [1.258, 6.521, 21.376], [4.7, 6.465, 20.937], [4.831, 1.295, 21.421], [3.059, 1.129, 24.873], [2.479, 8.137, 14.9], [5.065, 9.397, 17.963], [5.881, 7.202, 14.546], [1.311, 2.278, 25.3], [4.806, 7.526, 25.295], [8.311, 6.543, 21.304], [8.25, 1.257, 21.363], [6.553, 6.379, 24.862], [9.562, 4.346, 19.416], [6.551, 5.125, 23.278], [-0.329, 5.255, 17.624], [8.306, 8.967, 23.769], [10.06, 1.128, 24.873], [6.744, 9.258, 19.763], [10.004, 1.695, 19.658], [8.378, 8.046, 19.891], [6.562, 2.6, 23.479], [8.302, 7.529, 25.294], [4.586, 3.057, 17.544], [1.211, 3.978, 21.46], [1.304, 8.967, 23.77], [3.054, 7.85, 23.483], [7.8, 3.195, 17.828], [3.347, 1.072, 19.361], [1.305, 5.087, 25.244], [8.309, 2.279, 25.3], [10.066, 9.288, 19.842], [10.054, 6.381, 24.867], [2.626, 3.427, 15.841], [4.614, 8.293, 13.474], [8.409, 6.002, 17.156], [1.308, 1.063, 17.76], [7.126, 5.664, 14.224], [3.694, 0.743, 16.426], [2.97, 10.005, 17.794], [2.392, 9.394, 12.509], [4.632, 7.419, 19.033], [8.041, 2.624, 15.772], [7.264, 1.398, 14.305], [1.204, 8.93, 17.899], [8.387, 9.24, 17.774], [8.311, 3.97, 21.6], [0.195, 2.603, 14.065], [3.43, 7.891, 17.269], [6.446, 4.04, 19.739], [6.618, 4.455, 15.799], [3.779, 4.389, 14.374], [3.046, 4.63, 17.594], [9.967, 9.983, 12.638], [-0.376, 6.764, 19.341], [0.802, 9.281, 13.996], [1.214, 3.776, 18.04], [9.333, 1.221, 16.443], [6.808, 4.995, 17.782], [4.828, 2.359, 14.741], [9.869, 3.795, 16.241], [6.743, -0.157, 17.967], [5.702, 7.837, 11.901], [0.799, 2.319, 15.956], [1.385, 6.182, 16.793], [1.015, 0.249, 15.306], [3.119, 8.942, 19.702], [-0.318, 9.852, 16.881], [10.109, 8.564, 15.423]]}, "run_times": ["melt and quench of 2 cells with the learned potential PET-MAD, 64 runs (180 atoms): 3,702 to 5,894 s each on 4 vCPUs (AMD EPYC, Intel Xeon).", "r²SCAN relaxation, 128 runs (180 atoms): 91 to 1,520 s each on 16 vCPUs (AMD EPYC, Intel Xeon).", "HSE06 single point, 4 runs (180 atoms): 464 to 622 s each on 16 vCPUs (AMD EPYC)."]}